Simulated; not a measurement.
{"formula": "Rb2MoO3(SeO3)", "space_group": "Pnma", "property": "electric field gradients and quadrupole couplings", "method": {"name": "r²SCAN", "program": "dft", "known_error": "In our tests on 74 crystals, 83 quadrupole couplings of various elements lay typically 10% from the measured ones, and within 25% four times in five, though small ones can be far off."}, "notes": ["The gradients are for atoms at rest. Vzz is the tensor's principal value of largest size. A coupling is the size of eQVzz/h, for the isotope's tabulated quadrupole moment Q (Stone, IAEA, INDC(NDS)-0833, 2021). A site's number counts its element's sites in the structure's order.", "The remaining notes are on the crystal's structure and ground state.", "In a wide-gap oxide of Ti, V, Nb, Ta, Mo or W, the gap in r²SCAN is typically 0 to 15% below the measured edge of absorption, by our tests."], "caution": "Some of these results are doubtful; see the notes after them.", "structure": {"cell": {"a": 7.811, "b": 6.204, "c": 14.424}, "sites": [["Rb", "4c", 0.1266, 0.25, 0.0328], ["Rb", "4c", 0.1578, 0.25, 0.2993], ["Mo", "4c", 0.1013, 0.25, 0.7691], ["Se", "4c", 0.0826, 0.25, 0.5623], ["O", "4c", 0.2578, 0.25, 0.4981], ["O", "4c", 0.329, 0.25, 0.7778], ["O", "8d", 0.0469, 0.0253, 0.8349], ["O", "8d", 0.1111, 0.0481, 0.6438]], "relaxed_in": "r²SCAN", "starting_structure": "a measured one from the Crystallography Open Database"}, "values": {"sites": {"Rb1": {"Vzz_1e21_V_per_m2": 0.71, "asymmetry": 0.13, "Vzz_axis": "at 56° to its shortest bond (to O)", "isotope": "87Rb", "quadrupole_coupling_size_MHz": 2.28, "highest_NQR_line_MHz": 1.14}, "Rb2": {"Vzz_1e21_V_per_m2": 3.91, "asymmetry": 0.17, "Vzz_axis": "at 58° to its shortest bond (to O)", "isotope": "87Rb", "quadrupole_coupling_size_MHz": 12.6, "highest_NQR_line_MHz": 6.34}, "Mo": {"Vzz_1e21_V_per_m2": 9.04, "asymmetry": 0.72, "isotope": "95Mo", "quadrupole_coupling_size_MHz": 4.81, "highest_NQR_line_MHz": 1.33}, "Se": {"Vzz_1e21_V_per_m2": -34.6, "asymmetry": 0.24}, "O1": {"Vzz_1e21_V_per_m2": 13.3, "asymmetry": 0.43, "isotope": "17O", "quadrupole_coupling_size_MHz": 8.2, "highest_NQR_line_MHz": 2.38}, "O2": {"Vzz_1e21_V_per_m2": -3.41, "asymmetry": 0.99, "isotope": "17O", "quadrupole_coupling_size_MHz": 2.11, "highest_NQR_line_MHz": 0.558}, "O3": {"Vzz_1e21_V_per_m2": 2.11, "asymmetry": 0.28, "isotope": "17O", "quadrupole_coupling_size_MHz": 1.3, "highest_NQR_line_MHz": 0.385}, "O4": {"Vzz_1e21_V_per_m2": 12.7, "asymmetry": 0.53, "isotope": "17O", "quadrupole_coupling_size_MHz": 7.88, "highest_NQR_line_MHz": 2.25}}}, "ground_state": {"method": "r²SCAN", "program": "dft", "energy_above_hull_meV_per_atom": 0, "magnetic_order": "none"}, "notes_on_the_results": {"notes": ["Where the asymmetry is near 1, Vzz's sign and axis say little."]}, "run_times": {"this_property": ["r²SCAN single point with electric field gradients (40 atoms, 60 k-points): 18 s on 16 vCPUs (AMD EPYC)."]}}